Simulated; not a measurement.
{"material": "amorphous Zr₅₉Y₂₁Ti₂₀ oxide", "nominal_atomic_percent": {"O": 65.46, "Ti": 6.91, "Y": 7.25, "Zr": 20.38}, "how_its_cells_were_made": "The learned potential PET-MAD-S 1.6 cooled 6 melts of about 101 atoms (starting temperature 3000 to 4300 K) at 75 to 190 K/ps, with its pressure corrected to DFT's, to 45% of their starting temperature, and then to 300 K in a few ps. VASP, in r²SCAN+rVV10 without spin, then relaxed each glass's atoms and volume at 0 K. Springs kept the hot anions from pairing. So fast a quench leaves more disorder than a real glass has, and the composition may really crystallise or unmix.", "cell": "Number 1 of 6. One cell's values scatter about the glass's.", "atoms_in_the_cell": {"O": 68, "Ti": 7, "Y": 8, "Zr": 21}, "structure": {"method": "A learned potential's quench, last relaxed in r²SCAN+rVV10 by our DFT code.", "cubic_cell_side_angstrom": 10.897, "positions_angstrom": {"O": [[8.88, 7.95, 3.65], [4.68, 5.81, 1.17], [6.54, 1.37, 0.04], [7.6, 7.29, 5.72], [0.39, 2.64, 4.12], [5.18, 9.34, 7.42], [0.15, 8.25, 2.24], [2.88, 6.82, 2.86], [5.69, 5.63, 4.02], [7.47, 6.2, 2.28], [2.81, 7.22, 10.48], [9.37, 1.77, 0.5], [5.33, 8.45, 2.77], [8.63, 5.31, 8.06], [1.58, 10.01, 9.86], [3.71, 3.09, 7.33], [8.14, 2.42, 8.47], [8.83, 8.01, 7.73], [0.35, 0.28, 2.55], [6.26, 1.28, 3.37], [6.59, 3.01, 5.25], [4.54, 10.47, 4.4], [9.86, 10.46, 4.88], [2.62, 7.27, 5.52], [8.78, 1.3, 3.25], [2.5, 9.1, 1.5], [7.28, 9.86, 1.51], [5.6, 8.0, 0.03], [2.38, 0.74, 0.96], [2.46, 4.36, 1.72], [3.47, 4.51, 4.91], [0.29, 5.91, 3.8], [8.74, 4.75, 10.84], [6.27, 7.0, 8.76], [0.92, 2.67, 1.08], [0.31, 6.26, 0.47], [8.64, 7.38, 10.5], [4.88, 0.1, 1.59], [0.06, 7.93, 5.78], [8.0, 10.35, 6.72], [2.76, 8.79, 7.73], [2.96, 4.06, 9.64], [9.01, 2.11, 6.15], [0.64, 1.93, 6.85], [4.17, 2.49, 0.47], [10.74, 2.77, 9.06], [6.87, 3.4, 1.47], [4.45, 3.0, 2.87], [2.94, 0.23, 6.43], [5.09, 7.73, 5.36], [7.3, 10.05, 9.3], [0.04, 7.84, 9.22], [6.15, 3.94, 9.67], [6.02, 0.87, 6.22], [7.29, 9.79, 4.2], [9.49, 4.17, 2.83], [3.65, 6.33, 7.82], [0.94, 4.77, 6.52], [1.99, 9.63, 4.26], [10.06, 0.09, 8.66], [5.05, 0.87, 8.72], [4.2, 9.68, 9.94], [2.31, 1.63, 9.12], [10.16, 9.75, 0.23], [0.89, 5.29, 9.04], [6.27, 5.24, 6.8], [8.75, 4.64, 5.37], [2.64, 1.34, 3.44]], "Ti": [[7.47, 6.65, 7.47], [2.72, 2.42, 1.72], [9.91, 1.69, 7.83], [5.81, 10.34, 3.12], [2.11, 10.68, 2.47], [6.36, 10.68, 7.63], [5.64, 2.0, 1.63]], "Y": [[0.92, 0.67, 5.07], [9.69, 6.36, 2.15], [9.29, 9.93, 2.51], [4.4, 1.95, 5.15], [6.7, 5.96, 0.1], [7.35, 4.14, 3.49], [0.51, 0.99, 10.47], [1.39, 7.0, 7.41]], "Zr": [[9.11, 8.74, 5.71], [7.83, 0.83, 5.03], [3.63, 9.17, 5.73], [7.66, 3.69, 6.81], [4.06, 7.78, 1.37], [3.06, 10.75, 8.57], [6.77, 7.47, 3.84], [9.16, 9.18, 9.41], [4.43, 7.89, 8.94], [1.67, 3.42, 8.0], [9.88, 5.95, 9.65], [3.92, 5.01, 3.0], [4.54, 2.81, 9.26], [10.21, 2.36, 2.33], [1.28, 7.66, 3.96], [0.93, 8.51, 0.16], [2.1, 5.33, 10.85], [6.03, 10.22, 0.0], [7.93, 2.84, 10.5], [10.69, 4.35, 4.92], [4.46, 5.89, 5.99]]}}, "density": {"method": "The volume that VASP's r²SCAN+rVV10 gave after the learned potential's quench.", "known_error": "It was 4% from the measured density (root mean square) in 45 oxide glasses and dense films.", "g_per_cm3": 5.2}, "thermal_conductivity": {"method": "Calculated by the harmonic theory of Allen and Feldman, in r²SCAN+rVV10 without spin, by our plane-wave PAW DFT code. That relaxed the cell's atoms again at its volume, to 0.003 eV/Å, and found its force constants by perturbation theory, at 500 eV and Γ. They were interpolated to 4×4×4 wavevectors, with the long-ranged forces of the Born charges. A mode's diffusivity sums its couplings to the others by the heat flux, and we gave that sum's delta function a Gaussian's standard deviation of 1.1 meV, which is four spacings of the lower half of the modes. The modes have Bose–Einstein statistics, and the structure is frozen at every temperature. Anharmonicity, the long free paths of sound waves, any electrons' heat and a film's interfaces are left out.", "known_error": "It usually reads low, and it failed its check on films. For about 55 bulk oxide glasses at room temperature, it gave a median 0.8 of the measured value, and 0.65 to 1.1 for eight in ten. About a quarter of those were measured as diffusivities, which we multiplied by our own heat capacities. For 19 oxide and nitride films the median was 0.8 too, but that range was 0.5 to 1.6, and it predicted the changes between one laboratory's films no better than assuming none. In–Zn and In–Ga–Zn oxides read 0.45 to 0.75, and no oxide of Hf or Zr could be checked. Other temperatures are nearly unchecked, and the cold values can be much lower still, as Si₃N₄'s was at 100 K.", "at_300_k_w_per_m_k": 1.03, "along_x_y_and_z_at_300_k_w_per_m_k": [1.05, 1.0, 1.02], "by_temperature_w_per_m_k": {"100 K": 0.491, "150 K": 0.704, "200 K": 0.854, "250 K": 0.956, "300 K": 1.03, "400 K": 1.11, "500 K": 1.16, "600 K": 1.19}}, "dielectric_response": {"method": "Perturbation theory in r²SCAN+rVV10 by our DFT code, on a shifted 2×2×2 mesh, with the ions' part from the harmonic modes at Γ. One soft mode can dominate that part in a cell.", "known_error": "These weren't themselves checked against measurements. In 356 oxide cells both constants were a median 2% above those of a method in VASP, whose static constant erred by about 25% against measured oxides. That one was 1.6 to 1.8 times too high for five of nine films with much La or Zr, and only 0.4 to 0.6 of the four highest measured constants, those of Nb₂O₅, SrTa₂O₆, LaLuO₃ and a bismuth borate.", "electronic_dielectric_constant": 4.71, "static_dielectric_constant": 26.4, "mean_born_charges_e": {"O": -2.57, "Ti": 4.66, "Y": 3.99, "Zr": 5.24}}, "notes_on_the_results": {"remarks": ["1 of the 6 melts showed Bragg peaks at first, and ended amorphous only when cooled again, faster."]}, "run_times": ["r²SCAN+rVV10 relaxation, perturbation theory with a field and Allen–Feldman sums in our DFT code (104 atoms): 757 s on 16 vCPUs (AMD EPYC)."]}